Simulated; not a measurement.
{"formula": "NaCoPu2O8", "space_group": "Cmmm", "property": "magnetic ground state among collinear orders", "method": {"name": "r²SCAN", "program": "dft", "known_error": "On compounds of Ce, Yb and the actinides in our tests, it told rightly whether a magnet has a net moment or is an antiferromagnet in 29 of 41, and gave moments to 30 of 43 that have no magnetic order."}, "notes": ["The moments are spins alone, and a site's is that within a sphere whose radius is about 0.4 of its atom's shortest bond.", "A label such as O1 counts that element's sites, in the structure's order.", "The values with spin–orbit coupling rest on a further run, with no atom moved and the spins started along c. All the others leave it out. A small change in an actinide's spin doesn't show that the coupling matters little.", "A partly filled 5f shell has several states in r²SCAN, and a calculation can end in one that is up to 0.1 eV per atom above the lowest, with another gap and another ranking of the magnetic orders.", "The moments on plutonium are the spins alone, without the orbital moment, which opposes the spin and is usually as large or larger. The real moments on plutonium, and their order, may be quite different, or they may vanish.", "The fillings of the 5f orbitals in these states weren't compared, so some of the difference between them may not be a coupling of the spins.", "Plain r²SCAN's moments in the antiferromagnetic metals that we tested were about right where the measured ones are large, but 1 to 2 μB too high where those are about 2 μB or less. Plain r²SCAN also gives moments, small or large, to many metals that have no magnetic order.", "r²SCAN puts the filled 5f levels of plutonium too high and the empty ones too low, which can close a gap.", "Without a U, r²SCAN can turn an insulating oxide or halide with moments into a metal."], "caution": "Some of these results are doubtful; see the notes after them.", "structure": {"cell": {"a": 6.536, "b": 6.702, "c": 6.893}, "sites": [["Na", "2a", 0, 0, 0], ["Co", "2d", 0, 0, 0.5], ["Pu", "4l", 0, 0.5, 0.252], ["O", "4i", 0, 0.3196, 0], ["O", "4j", 0, 0.2919, 0.5], ["O", "8o", 0.2155, 0, 0.2668]], "relaxed_in": "r²SCAN", "starting_structure": "a calculated one from the Alexandria database"}, "values": {"magnetic_order": "antiferromagnetic", "kind_of_order_is_decided_in_this_method": true, "net_moment_μB_per_formula_unit": 0.0, "site_moments_μB": {"Co": [2.55, -2.55], "Pu": [1.6, -1.6], "O1": [0.09, -0.09], "O2": [0.18, -0.18], "O3": [0.08, -0.08]}, "with_spin_orbit": {"sizes_of_spin_moments_μB": {"Co": 2.55, "Pu": 1.46, "O": {"from": 0.06, "to": 0.17}}}, "without_it_on_the_same_k_points": {"sizes_of_spin_moments_μB": {"Co": 2.55, "Pu": 1.6, "O": 0.11}}, "list_of_orders": [{"order": "the ground state's order (spins opposed in none of the Pu–Pu pairs at 3.40 Å, none at 3.46 Å, none of the Co–Pu pairs at 3.68 Å and all at 3.79 Å)", "energy_meV_per_magnetic_atom": -30}, {"order": "spins opposed in none of the Pu–Pu pairs at 3.40 Å, all at 3.46 Å, none of the Co–Pu pairs at 3.68 Å and all at 3.79 Å", "energy_meV_per_magnetic_atom": -13.8}, {"order": "spins opposed in none of the Pu–Pu pairs at 3.40 Å, none at 3.46 Å, half of the Co–Pu pairs at 3.68 Å and half at 3.79 Å", "energy_meV_per_magnetic_atom": -7.7}, {"order": "Co opposed to Pu (spins opposed in none of the Pu–Pu pairs at 3.40 Å, none at 3.46 Å, all of the Co–Pu pairs at 3.68 Å and all at 3.79 Å)", "energy_meV_per_magnetic_atom": -2.5}, {"order": "parallel spins", "energy_meV_per_magnetic_atom": 0}, {"order": "spins opposed in all of the Pu–Pu pairs at 3.40 Å, none at 3.46 Å, half of the Co–Pu pairs at 3.68 Å and half at 3.79 Å", "energy_meV_per_magnetic_atom": 26}]}, "ground_state": {"method": "r²SCAN", "program": "dft", "energy_above_hull_meV_per_atom": 150}, "notes_on_the_results": {"notes": ["By their coarse meshes of k-points, the list's energies can be several meV off.", "Spins are parallel out to 3.69 Å, and opposed in all of the Co–Pu pairs at 3.76 Å and in all of the Co–Co pairs at 4.68 Å. The spins form alternating (010) layers, 3.4 Å apart.", "This is the lowest state found from 15 collinear starts. The list's distances and energies, per Co or Pu atom, are from rougher runs with fewer k-points, on the structure relaxed from parallel spins. With the two compared states relaxed and with the full k-points, this state lies 34 meV per Co or Pu atom below parallel spins. The list leaves out further states, from +13.0 up."]}}